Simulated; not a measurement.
{"formula": "Ca3Al2Ge2", "space_group": "Immm", "property": "Bader charges", "method": {"name": "r²SCAN, with Bader's analysis of the density", "program": "our DFT code", "known_error": "In our tests on over 100 crystals, our DFT code's and VASP's mean charges of an element differed by 0.01 e in the median, and by about 0.3 e at most, in perchlorates, where our DFT code's match a calculation with all the electrons."}, "notes": ["A Bader charge is not an oxidation state: in a salt it's usually smaller, and in an alloy it also counts how the atoms share the space.", "Our own script averages the atoms' charges, and gives any maximum of the density on a bond between two like atoms of a non-metal or metalloid to those atoms.", "Electrons between the atoms, as in an electride, count as an atom's unless the density has a maximum there."], "caution": "Some of these results are doubtful; see the notes after them.", "structure": {"cell": {"a": 4.107, "b": 4.568, "c": 18.511}, "sites": [["Ca", "2a", 0, 0, 0], ["Ca", "4j", 0.5, 0, 0.1858], ["Al", "4i", 0, 0, 0.4319], ["Ge", "4j", 0.5, 0, 0.3544]], "relaxed_in": "r²SCAN", "starting_structure": "a calculated one from the Materials Project"}, "values": {"mean_charges_e": {"Ca": 1.36, "Al": null, "Ge": -2.39}, "mean_basin_volumes_Å3": {"Ca": 15.6, "Al": 18.5, "Ge": 42.7}, "electrons_outside_the_atoms_per_formula_unit": null}, "ground_state": {"method": "r²SCAN", "program": "our DFT code", "energy_above_hull_meV_per_atom": 0, "magnetic_order": "none"}, "notes_on_the_results": {"notes": ["The density has maxima away from the nuclei, whose 0.64 electrons per formula unit belong to no atom.", "Some are so faint that a small change of the density could remove them. Al has +0.66 e with them and about +0.34 without, so its charge is not settled.", "The basins leave out 3% of the cell, where the density is under 0.001 electrons per bohr³ or belongs to no atom."]}, "run_times": {"this_property": ["Our DFT code, r²SCAN single point with Bader charges (7 atoms, 512 k-points): 21 s on 4 vCPUs (AMD EPYC)."]}}